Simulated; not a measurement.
{"formula": "TbCo6Ge6", "space_group": "P6/mmm", "property": "Bader charges", "method": {"name": "r²SCAN, with Bader's analysis of the density", "program": "our DFT code", "known_error": "In our tests on ten compounds of lanthanides with 4f in the core, our DFT code's charge on the lanthanide was 0.03 to 0.08 e higher than VASP's, and no other element's differed by more."}, "notes": ["Sites are numbered by element in the order of the structure's list, and are given only where an element's atoms differ by 0.05 e or more.", "A Bader charge is not an oxidation state: in a salt it's usually smaller, and in an alloy it also counts how the atoms share the space.", "Our own script averages the atoms' charges, and gives any maximum of the density on a bond between two like atoms of a non-metal or metalloid to those atoms.", "Electrons between the atoms, as in an electride, count as an atom's unless the density has a maximum there.", "The remaining notes are on the crystal's structure and ground state.", "A real form can lie above another if it is made at high pressure or temperature. DFT can also misrank two forms, as r²SCAN puts rutile above anatase, and hcp Co above bcc.", "Tb is calculated as trivalent, with its 4f electrons held in the core, so their moment and levels are left out. Its PAW file is pslibrary's, regenerated with an added f projector that was set by agreement with VASP.", "r²SCAN puts the magnetic metals Cr, Fe and Co too low in energy beside many of their compounds, so one that has been made can seem unstable, most of all where that element is among its competing phases.", "A non-collinear magnetic order, of which none was calculated, may be lower.", "r²SCAN can give a metal moments that are too large, or that the real one lacks, and can choose the wrong order."], "caution": "The crystal's structure or ground state is in some doubt; see the notes after the results.", "values": {"mean_charges_e": {"Tb": 1.5, "Co": -0.13, "Ge": -0.12}, "charges_of_unlike_sites_e": {"Ge1": -0.33, "Ge2": 0.09, "Ge3": -0.11}, "mean_basin_volumes_Å3": {"Tb": 14.6, "Co": 11.6, "Ge": 15.0}}, "structure": {"cell": {"a": 5.074, "c": 7.79}, "sites": [["Tb", "1a", 0, 0, 0], ["Co", "6i", 0.5, 0, 0.2513], ["Ge", "2c", "1/3", "2/3", 0], ["Ge", "2d", "1/3", "2/3", 0.5], ["Ge", "2e", 0, 0, 0.3458]], "relaxed_in": "r²SCAN", "starting_structure": "a calculated one from the Materials Project"}, "ground_state": {"method": "r²SCAN", "program": "our DFT code", "energy_above_hull_meV_per_atom": 85, "magnetic_order_without_4f_moments": "antiferromagnetic"}, "notes_on_the_results": {"notes": ["The remaining notes are on the crystal's structure and ground state.", "Another structure of this formula, one built by analogy with a form of TbFe₆Ge₆, in space group Cmc2_1, lies 6 meV per atom below the crystal."]}, "run_times": {"this_property": ["Our DFT code, r²SCAN single point with Bader charges (13 atoms, 800 k-points, spin-polarised): 5.5 min on 16 vCPUs (AMD EPYC)."]}}